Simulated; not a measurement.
{"property": "capture of carriers at a defect's level", "host": "monoclinic HfO₂", "formula": "HfO2", "space_group": "P2_1/c", "defect": "La on a site of Hf next to Sr on a site of Hf", "symbol": "La_Hf–Sr_Hf", "level": "(-2/-3)", "method": "Every value is calculated by DFT, and not measured, in our plane-wave PAW DFT code. Each is under its method's name: the screened hybrid HSE06; DD-r²SCAN, which is r²SCAN with a share of 1/ε∞ = 0.22 of unscreened exact exchange; the middle-range hybrid HISS; or plain r²SCAN, whose gap is too narrow. The cell has 144 sites, on r²SCAN's lattice, with one mean-value k-point and smooth cutoffs centred on 510 eV (HSE06 and HISS) and 540 eV (DD-r²SCAN and r²SCAN). Each charge's start came from a search of many sites, shapes and spins in r²SCAN and HSE06, on an earlier build. HSE06 relaxed those starts. To find two states that a downhill path joins, one charge's structure is then given the other charge and relaxed. Each method relaxed both states at those spins, and followed each along the line through the minima, with closed shells kept unpolarised. Lower electronic states were searched for at both minima's structures, and not at the other points. The points take a looser SCF tolerance than the default, which moved a test's energy by under 0.2 meV. Where the carrier leaves its orbital on the defect, the difference of the two curves is extended as a straight line. Levels have Kumagai and Oba's correction (Phys. Rev. B 89, 195205), and count from that method's own band edges. The ions beyond the cell are added, as a second vibration that a point charge displaces, to the relaxation energies, Huang–Rhys factors, light, barriers and cross-sections. Cross-sections follow Alkauskas, Yan and Van de Walle (Phys. Rev. B 90, 075202), on each method's anharmonic curves. All take HSE06's electron–phonon coupling with the bands within 26 meV of the edge, uncorrected for the cell's charge, and a point charge's Sommerfeld factor at HSE06's harmonic mean mass. That analysis is by our own code. There is no spin–orbit coupling, dispersion term, vibrational entropy or narrowing of the gap by vibrations.", "lab_check": {"result": "This kind missed most of the marks that were set before it was compared with measurements. Only its levels passed. The figures are HSE06's, mostly for Si, Ge and GaN, and no gate oxide or silicon nitride was checked.", "levels": "Passed in HSE06 and DD-r²SCAN, and missed in the other two. 55 of 57 were found, and missed by 0.13 eV on average (10% of the gap), and by up to 0.67. DD-r²SCAN's missed by 0.13, HISS's by 0.18 and r²SCAN's by 0.28. Differences within a host missed by 0.14 eV, which is 90% of their mean size, though those over 0.2 eV had the right sign in 93% of pairs. The only three in oxides (Ga₂O₃ and ZnO) were all about 0.4 eV too shallow (34 to 71% of their depth). HSE06's gaps of GaN and AlN are 8% too narrow, and the other hybrids' 5 to 16% too wide. Oxides' gaps may be further off.", "relaxation_energies": "Missed. 20 were too large by 0.17 eV on average (53% of the measured mean), as an offset and not a factor, and the other hybrids' were larger still. In GaN about 0.07 eV of that comes from how the measured ones are defined. Changes within a host were good to 28%, and those over 0.1 eV had the right sign in 96% of pairs. Ten phonon energies were 37% too low, largely as they leave out the ions beyond the cell.", "light": "Missed. All 16 energies were too low, by 0.45 eV on average (17%; DD-r²SCAN's missed by 12% and HISS's by 11%) and by up to 1.3 in ZnO, though changes over 0.2 eV within a host all had the right sign. Ten widths in GaN were within 11% on average, but their order was unreliable.", "cross_sections": "Missed badly. 30 of 44 got a value. The 16 that release under three times their relaxation energy were off by a median factor of 10, and by up to 10⁵. The other 14 were off by a median factor of about 6,000, and by up to 10¹⁰ or more, nearly all too low, as were all 7 at attractive centres.", "barriers": "Missed. The cross-sections' own had a value for only 11, which missed by 0.02 eV on average, or as much as their size. Of the 16 classical barriers on the curves, 8 were under 0.1 eV, and the rest were 0.12 to 2.3 eV. So a high barrier or a small cross-section here doesn't show that the real capture is slow."}, "known_error": "A random sample, of 69 levels of 25 defects, was repeated in HSE06 in a cell about twice as large, at one k-point. In gaps over 2 eV the levels moved by 0.3% of the gap on average, the relaxation energies by 1.5% of their mean and the barriers by 5% of theirs. In narrower gaps those were 1.3%, 7% and 27%, the last mostly in a few cases. Cross-sections typically moved under twofold, but at worst by over 10⁵ (in Ge). By the later, fuller set of those repeats, about one in nine distances between the minima, and one in seven Huang–Rhys factors, moved by 10% or more. Searching 26 crossings in all coordinates changed their barriers by about 20% of their mean, and lowered 5 by over 0.1 eV. In a small cell, VASP's HSE06 repeated 172 sums of the two relaxation energies to 0.3% of their mean in the wider gaps, and to 0.5% in the narrower. In one more it ended in another electronic state, and was 55% higher. A barrier that rests on an extended curve is rough. Searching 61 defects again, with three times the random moves, found a lower state at 7 of their 183 stable charges (4%).", "definitions": "Q is the mass-weighted distance along the straight line from the higher charge's minimum (x = 0) to the lower's (x = 1). A charge's relaxation energy is its energy at the other's structure above its own minimum. Its phonon energy is from the cell's curvature along Q about that minimum, and its Huang–Rhys factor counts the phonons in its relaxation. A barrier on the curves is the least classical energy at which the two states meet, with the carrier at its band's edge. Tunnelling or a crossing off the line can make a real activation energy far lower, and a repulsive centre's field adds to it. Marcus's is (released − λ)²/4λ, for the mean relaxation energy λ, where the two are within twofold. A capture is inverted if it releases more than the final charge's relaxation energy. Light's energies are vertical ones, between the level and that band's edge. They're given where they lie in the gap and both charges keep the carrier on the defect, and don't show that it glows. A width is at half height, for a Gaussian. It takes one vibration along the line for all those in the cell, and so is narrower than they would give wherever soft and stiff ones both take part. A cross-section is for direct capture by many phonons alone, into one final structure, and is the coefficient over √(3kT/m), with the density-of-states mass. It leaves out capture through excited or hydrogen-like states, other vibrations, Auger capture and light, so a real one can be far larger. The carrier is taken to be in its band, though many oxides trap holes by themselves. A host's atom between the sites, with an empty site beside it, has sometimes just swung aside by about 1 Å, with its bonds whole. A small v is a vacancy.", "notes_with_values_in_HSE06_unless_they_name_another_method": ["In this host HSE06 traps a hole with no defect, about 0.11 eV from its band's edge. So a defect binds one only by as much as its level is deeper than that.", "Some of these results are doubtful; see the notes after them."], "band_gap_eV": {"HSE06": 5.72, "DD-r²SCAN": 6.58, "HISS": 6.58, "r²SCAN": 4.59}, "level_above_valence_band_eV": {"HSE06": 1.48, "DD-r²SCAN": 1.94, "HISS": 1.97, "r²SCAN": 0.84}, "distance_between_the_minima_u½Å": {"HSE06": 3.0, "DD-r²SCAN": 2.95, "HISS": 2.87, "r²SCAN": 2.75}, "longest_move_of_an_atom_Å": {"HSE06": 0.18, "DD-r²SCAN": 0.18, "HISS": 0.18, "r²SCAN": 0.15}, "part_of_each_relaxation_energy_from_ions_beyond_the_cell_eV": 0.28, "states": [{"charge": -2, "net_spin_μB": 1, "structure_in_HSE06": "One La lies on a 7-fold site of Hf, with 7 O at 2.24 to 2.46 Å. One Sr lies on a 7-fold site of Hf, with 7 O at 2.26 to 2.55 Å. Those two atoms are 3.85 Å apart. Of the host's other atoms, these have drawn together: O–Hf from 3.57 to 2.85 Å.", "relaxation_is_a_rough_one_from_an_extended_curve_in": "r²SCAN", "relaxation_energy_eV": {"HSE06": 1.0, "DD-r²SCAN": 1.09, "HISS": 1.17, "r²SCAN": 0.69}, "phonon_energy_meV": {"HSE06": 28, "DD-r²SCAN": 30, "HISS": 31, "r²SCAN": 24}, "Huang_Rhys_factor": {"HSE06": 29.0, "DD-r²SCAN": 30.0, "HISS": 32.0, "r²SCAN": 20.0}}, {"charge": -3, "net_spin_μB": 0, "structure_in_HSE06": "One La lies on a 7-fold site of Hf, with 7 O at 2.16 to 2.47 Å. One Sr lies on a 7-fold site of Hf, with 7 O at 2.26 to 2.52 Å. Those two atoms are 3.83 Å apart.", "relaxation_energy_eV": {"HSE06": 1.4, "DD-r²SCAN": 1.45, "HISS": 1.48, "r²SCAN": 1.13}, "phonon_energy_meV": {"HSE06": 32, "DD-r²SCAN": 33, "HISS": 35, "r²SCAN": 31}, "Huang_Rhys_factor": {"HSE06": 38.0, "DD-r²SCAN": 39.0, "HISS": 38.0, "r²SCAN": 31.0}}], "electron_capture": {"reaction": "La_Hf–Sr_Hf(-2) + e⁻ → La_Hf–Sr_Hf(-3)", "centre": "repulsive", "energy_released_eV": {"HSE06": 4.23, "DD-r²SCAN": 4.64, "HISS": 4.6, "r²SCAN": 3.75}, "Marcus's_barrier_eV": {"HSE06": 1.92, "DD-r²SCAN": 2.24, "HISS": 2.02, "r²SCAN": 2.21}, "emitted_light_eV": {"HSE06": 2.84, "DD-r²SCAN": 3.19, "HISS": 3.12, "r²SCAN": 2.61}, "its_width_at_0_K_eV": {"HSE06": 0.61, "DD-r²SCAN": 0.62, "HISS": 0.63, "r²SCAN": 0.56}, "absorbed_light_that_frees_the_carrier_eV": {"HSE06": 5.24, "DD-r²SCAN": 5.73, "HISS": 5.77}, "doubts_on_the_cross_section": "In HSE06 the capture releases over three times its relaxation energy, where one vibration gives far too little, and other routes usually take over.", "direct_multiphonon_cross_section_at_300_K_cm²": {"HSE06": "under 1e-24", "DD-r²SCAN": "under 1e-24", "HISS": "under 1e-24", "r²SCAN": "under 1e-24"}, "in_HSE06": {"coupling_eV_per_u½Å": 0.0086, "coupling_taken_at": "La_Hf–Sr_Hf(-3)", "Sommerfeld_factor_at_300_K": 0.00016}}, "hole_capture": {"reaction": "La_Hf–Sr_Hf(-3) + h⁺ → La_Hf–Sr_Hf(-2)", "centre": "attractive", "energy_released_eV": {"HSE06": 1.48, "DD-r²SCAN": 1.94, "HISS": 1.97, "r²SCAN": 0.84}, "barrier_rests_on_an_extended_curve_in": "HSE06, DD-r²SCAN and r²SCAN", "barrier_on_the_curves_eV": {"HSE06": 0.09, "r²SCAN": 0.01}, "Marcus's_barrier_eV": {"HSE06": 0.02, "DD-r²SCAN": 0.09, "HISS": 0.08, "r²SCAN": 0.0}, "emitted_light_eV": {"HSE06": 0.48, "DD-r²SCAN": 0.85, "HISS": 0.8}, "its_width_at_0_K_eV": {"DD-r²SCAN": 0.47, "HISS": 0.5}, "absorbed_light_that_frees_the_carrier_eV": {"HSE06": 2.88, "DD-r²SCAN": 3.39, "HISS": 3.46, "r²SCAN": 1.97}, "doubts_on_the_cross_section": "An attractive centre often captures much faster through its hydrogen-like states. A value over 1.4e-14 cm² passes what s-wave scattering allows at 300 K, so it only shows that the capture is very fast.", "direct_multiphonon_cross_section_at_300_K_cm²": {"HSE06": 3.9e-15, "DD-r²SCAN": 1.3e-16, "HISS": 2.7e-16, "r²SCAN": 2.2e-14}, "its_range_among_the_hybrids_in_decades": 1.5, "in_HSE06": {"coupling_eV_per_u½Å": 0.0041, "coupling_taken_at": "La_Hf–Sr_Hf(-2)", "Sommerfeld_factor_at_300_K": 45.0, "coefficient_at_300_K_cm³_per_s": 2.5e-08, "cross_section_cm²": {"150 K": 5.2e-15, "450 K": 3.7e-15}, "its_activation_energy_near_300_K_eV": 0.0}}, "agreement_between_methods": {"the_level_lies": {"in the gap's lower half": "HSE06, DD-r²SCAN, HISS and r²SCAN"}, "the_lower_barrier_on_the_curves_is": {"the hole's": "HSE06, DD-r²SCAN, HISS and r²SCAN"}, "the_electron's_capture_is": {"inverted": "HSE06, DD-r²SCAN, HISS and r²SCAN"}, "the_hole's_capture_is": {"inverted": "HSE06, DD-r²SCAN, HISS and r²SCAN"}, "range_of_λ_among_the_hybrids_as_percent_of_its_mean": 10}, "atoms_in_HSE06": {"orbital_that_takes_the_carrier": "By Löwdin's projections at x = 0.5 and one k-point, which can make like atoms differ, it has 48% on O3 (mostly p), 26% on O13 (mostly p) and 8% on La1 (mostly d), and 2% on the half of the atoms that is furthest from the defect.", "bonds_and_near_distances_that_change_most_Å_from_-2_to_-3": ["O3–O13 2.17 → 2.50", "Hf3–O13 2.182 → 2.043", "O3–Hf2 2.852 → 2.978", "O3–La1 2.283 → 2.163", "Hf1–O3 2.048 → 1.966", "Hf1–O15 2.060 → 2.133", "Hf1–O14 2.174 → 2.244"], "columns": "atom | place at x = 0, in Å from the defect's middle | move to x = 1, in Å | moments at x = 0 and 1, in μB | Bader charges likewise", "nearest_atoms": ["La1 | -1.38 1.33 0.20 | -0.06 0.03 0.01 | 0.06 0.00 | 2.18 2.15", "Sr1 | 1.38 -1.33 -0.20 | 0.00 0.10 0.07 | 0.00 0.00 | 1.58 1.57", "O1 | -0.33 3.19 -0.48 | -0.05 0.06 0.01 | 0.01 0.00 | -1.35 -1.35", "O2 | -0.74 -2.08 -0.43 | 0.05 -0.05 -0.03 | 0.00 0.00 | -1.37 -1.37", "O3 | 0.79 0.73 0.59 | -0.16 0.07 -0.03 | 0.54 0.00 | -1.00 -1.35", "O4 | 2.18 -2.76 1.42 | -0.01 0.00 0.00 | 0.00 0.00 | -1.40 -1.40", "O5 | -2.35 -0.11 -1.33 | 0.01 -0.02 -0.01 | 0.00 0.00 | -1.39 -1.40", "O6 | 2.65 -2.84 -1.46 | -0.03 0.03 0.02 | 0.00 0.00 | -1.40 -1.40", "O7 | -0.74 2.11 2.36 | -0.03 0.00 0.05 | 0.01 0.00 | -1.35 -1.36", "O8 | 0.48 -0.37 -2.20 | 0.05 -0.06 -0.04 | 0.00 0.00 | -1.36 -1.36", "O9 | -2.72 -0.22 1.49 | -0.03 -0.01 0.01 | 0.00 0.00 | -1.40 -1.40", "O10 | -3.14 2.62 1.30 | -0.05 0.03 0.03 | 0.01 0.00 | -1.40 -1.41", "O11 | -2.70 2.56 -1.47 | -0.03 0.02 -0.02 | 0.01 0.00 | -1.40 -1.41", "O12 | 3.07 0.08 -1.29 | 0.01 0.01 0.00 | 0.00 0.00 | -1.41 -1.41", "O13 | 2.58 0.03 1.59 | 0.15 -0.05 0.05 | 0.33 0.00 | -1.20 -1.40", "Hf1 | 0.98 1.10 2.60 | 0.00 -0.03 -0.12 | 0.00 0.00 | 2.72 2.72", "Hf2 | 3.52 1.47 0.24 | 0.00 -0.04 0.04 | 0.00 0.00 | 2.77 2.77", "Hf3 | 3.18 -1.61 2.90 | 0.01 0.04 -0.01 | 0.02 0.00 | 2.75 2.75", "O14 | 2.06 0.00 4.13 | 0.00 -0.01 -0.01 | 0.00 0.00 | -1.41 -1.41", "O15 | 1.62 2.55 3.91 | 0.00 -0.01 -0.03 | 0.00 0.00 | -1.41 -1.41"]}, "curves_in_HSE06": {"columns": "x | Q in u½Å | the cell's energy in eV above its own minimum, of La_Hf–Sr_Hf(-2) | of La_Hf–Sr_Hf(-3). Brackets mark a point that the curve leaves out, as one charge's electrons are changing their state there or before it, and a dash one that wasn't obtained.", "points": ["-1.54 | -4.61 | 2.633 | (7.774)", "-1.17 | -3.52 | 1.430 | 5.668", "-0.80 | -2.41 | 0.625 | 3.799", "-0.42 | -1.25 | 0.158 | 2.288", "0.00 | 0.00 | 0.000 | 1.115", "0.25 | 0.75 | 0.052 | 0.622", "0.50 | 1.50 | 0.198 | 0.275", "0.75 | 2.25 | 0.426 | 0.068", "1.00 | 3.00 | 0.717 | 0.000", "1.36 | 4.08 | (1.113) | 0.139", "1.74 | 5.23 | – | 0.601", "2.13 | 6.40 | – | 1.403", "2.54 | 7.61 | – | 2.604"]}, "host_crystal": {"primitive_cell_Å": ["5.1136 0.0000 -0.0068", "0.0000 5.1816 0.0000", "-0.8647 0.0000 5.2237"], "supercell_matrix": [[-1, 2, -1], [1, 2, 1], [2, -1, -1]], "nearest_image_Å": 12.4, "means_over_directions_in_r²SCAN": {"optical_permittivity": 4.55, "static_permittivity": 17.6, "mean_longitudinal_optical_phonon_meV": 83}, "masses_of_one_band_and_valley_in_HSE06": {"electron": {"density_of_states": 1.6, "harmonic_mean": 1.3}, "hole": {"density_of_states": 3.1, "harmonic_mean": 2.7}}}, "notes_on_the_results": {"notes_with_values_in_HSE06_unless_they_name_another_method": ["La_Hf–Sr_Hf(-2) is never the lowest charge (a negative U), by at least 0.27 eV: -1 and -3 are equal at 1.63 eV from the valence band's edge.", "This La_Hf–Sr_Hf(-3) lies 0.12 eV above the lowest that was found at that charge, and so is metastable. The level between the two charges' lowest states is at 1.36 eV from the valence band's edge.", "In the search for starts this pair at -3 lay above its separated parts at every Fermi level, so there it isn't bound, and would last only while they can't move."]}, "run_times": ["HSE06 relaxation and search for lower electronic states in our DFT code, 4 runs (144 atoms): 32 to 70 s each on one H100.", "HSE06 in our DFT code: both charges' relaxations, the points of both curves, and the searches for lower electronic states (144 atoms): 246 s on one H100.", "HSE06 relaxation of the perfect supercell, and band edges in the primitive cell, in our DFT code (144 atoms): 19 s on one H200.", "HSE06 electron–phonon couplings with the band edges in our DFT code (144 atoms): 163 s on one H100.", "DD-r²SCAN in our DFT code: both charges' relaxations, the points of both curves, and the searches for lower electronic states (144 atoms): 287 s on one H100.", "DD-r²SCAN relaxation of the perfect supercell, and band edges in the primitive cell, in our DFT code (144 atoms): 17 s on one H200.", "HISS in our DFT code: both charges' relaxations, the points of both curves, and the searches for lower electronic states (144 atoms): 308 s on one H100.", "HISS relaxation of the perfect supercell, and band edges in the primitive cell, in our DFT code (144 atoms): 49 s on one H200.", "r²SCAN in our DFT code: both charges' relaxations, the points of both curves, and the searches for lower electronic states (144 atoms): 1,377 s on 32 vCPUs (AMD EPYC 9755).", "r²SCAN relaxation of the perfect supercell, and band edges in the primitive cell, in our DFT code (144 atoms): 20 s on 32 vCPUs (AMD EPYC)."]}